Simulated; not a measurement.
{"formula": "Ga2SbP", "space_group": "P-4m2", "property": "band gap under pressure", "method": {"name": "r²SCAN+rVV10, from cells of slightly less and more volume with the shape and atoms relaxed, at 0 K", "program": "dft", "known_error": "In our tests of r²SCAN on nine mostly stiff crystals without moments, the gap's dE/d ln V was on average 1.0 eV from the measured one and its dE/dP 7 meV per GPa, though a soft crystal's error per GPa can be many times that."}, "notes": ["The slopes leave out spin–orbit coupling, which can change them.", "The remaining notes are on the crystal's structure and ground state.", "With spin–orbit coupling a gap in r²SCAN+rVV10 is usually too narrow, so it needn't be nearer the real one than the gap without."], "caution": "Some of these results are doubtful; see the notes after them.", "structure": {"cell": {"a": 4.075, "c": 5.787}, "sites": [["Ga", "2g", 0, 0.5, 0.2761], ["Sb", "1a", 0, 0, 0], ["P", "1c", 0.5, 0.5, 0.5]], "relaxed_in": "r²SCAN+rVV10", "starting_structure": "a calculated one from the Open Quantum Materials Database"}, "values": {"gap_slope_with_pressure_meV_per_GPa": null, "gap_slope_with_log_volume_eV": null, "least_direct_gap_slope_with_log_volume_eV": null, "hydrostatic_bulk_modulus_GPa": 69.3}, "ground_state": {"method": "r²SCAN+rVV10", "program": "dft", "energy_above_hull_meV_per_atom": 77, "band_gap_eV": 0.5, "band_gap_with_spin_orbit_eV": 0.33, "magnetic_order": "none"}, "notes_on_the_results": {"notes": ["With 2% less and more volume (steps of 0.02 in ln V), and the shape and atoms relaxed, the pressure changes by +1.45 and −1.32 GPa, which is a bulk modulus of 69.3 GPa. Each 1% of volume changes a by 0.34% and c by 0.32%.", "The r²SCAN+rVV10 gap changes by +47 meV when squeezed and by −59 meV when stretched. Those make no single slope. The squeezed side alone gives a dE/d ln V of −2.35 eV and the stretched side −2.94, and neither counts as a result.", "The least direct gap changes by +47 meV when squeezed and by −59 meV when stretched. Those make no single slope. The squeezed side alone gives a dE/d ln V of −2.35 eV and the stretched side −2.94, and neither counts as a result.", "The remaining notes are on the crystal's structure and ground state.", "In r²SCAN+rVV10, a gap as narrow as this crystal's is often half the real one, or less."]}, "run_times": {"this_property": ["r²SCAN+rVV10 relaxation in a fixed cell, 5 runs (4 atoms, 392 k-points): from 9 s (1 step) to 13 s (3 steps) on 4 vCPUs (AMD EPYC), summing to 57 s.", "r²SCAN+rVV10 single point with band energies, 3 runs (4 atoms, bands at 64 k-points): from 9 s (216 k-points) to 10 s (256 k-points) on 4 vCPUs (AMD EPYC), summing to 29 s.", "Together these used 5.7 vCPU-minutes."]}}